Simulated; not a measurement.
{"material": "amorphous Ta₇₈Ti₂₂ oxide", "family": "optical oxide films and glasses", "design": {"base": "Ta", "second": "Ti", "second_percent": 22, "third": null, "third_percent": 0, "fourth": null, "fourth_percent": 0}, "nominal_atomic_percent": {"O": 70.5, "Ta": 23.01, "Ti": 6.49}, "method": "One cell of this glass, which learned potentials quenched from the melt and DFT then relaxed. One cell's values scatter about the glass's. Springs kept the hot anions from pairing. So fast a quench leaves more disorder than a real glass has, and the composition may really crystallise or unmix. VASP then calculated the cells in r²SCAN+rVV10 at one k-point, without spin. A cell counts as relaxed if no force is over 0.15 eV/Å. A learned potential proposes how the ions follow a strain or a field, and directions in which it slides are pinned. That can leave one cell's modulus a fifth too high. The moduli are Voigt's averages, an upper bound. Neighbours are counted within 1.32 times the cation's usual distance to its three nearest anions, and their means are over the cations. The mean bond length averages each kind of bond's median. The formation energy is from the elements' crystals and molecules, whose runs had their own cutoff and k-meshes, with no correction. The electrons' responses are plain r²SCAN's. The spectrum is of independent electrons on a finer mesh, with the empty bands raised by HSE06's shift. Tauc's line is fitted where α is 30,000 to 200,000 per cm, and no gap is given where it ends well below the cells' lowest transitions. The index is at 633 nm, from ε∞ in a finite field, with that spectrum's dispersion.", "check_against_measurements": {"summary": "Against measurements on dense films and bulk glasses of oxides and oxynitrides, this method's mean error, and its root-mean-square error in a change, were: density 1% low and 5% (45 cases); Young's modulus 18% low and 21% (29 cases); index 1% high and 3% (34 cases); dielectric constant κ 3% low and 37% (76 cases); Tauc gap 13% low and 23% (31 cases, and 1 with no value). Over amorphous materials of all sorts, they were 1% high and 2% for 50 bond lengths, and 1% high and 13% for 53 coordination numbers. No formation energy or thermal conductivity was compared.", "properties": {"density": {"bar": "met", "least_change_taken_as_resolved": "12%"}, "Young's modulus": {"bar": "missed, with an error in a change of 21% (23% among films), against a bar of 11% and 64% for predicting no change", "least_change_taken_as_resolved": "26%"}, "refractive index": {"bar": "missed, with an error in a change of 4.1% among films, against a bar of 3.5% and 19% for predicting no change", "least_change_taken_as_resolved": "7%"}, "dielectric constant κ": {"bar": "missed, with an error in a change of 37% (45% among films), against a bar of 15% and 90% for predicting no change", "least_change_taken_as_resolved": "57%"}, "Tauc gap": {"bar": "missed, with an error in a change of 23%, against a bar of 9% and 39% for predicting no change", "least_change_taken_as_resolved": "26%"}, "mean bond length": {"bar": "missed, with an error in a change of 2.7% among films, against a bar of 2% and 22% for predicting no change", "least_change_taken_as_resolved": "4%"}, "mean coordination number": {"bar": "missed, with an error in a change of 13% (15% among films), against a bar of 10% and 69% for predicting no change", "least_change_taken_as_resolved": "17%"}}}, "atoms_in_the_cell": {"O": 69, "Ta": 22, "Ti": 7}, "density_g_per_cm3": 6.998, "youngs_modulus_gpa": 95.502, "mean_coordination": 5.517, "mean_bond_length_angstrom": 1.94, "formation_energy_ev_per_atom": -3.074, "bulk_modulus_gpa": 72.829, "shear_modulus_gpa": 37.263, "failures": [], "structure_from_the_learned_potential": {"cubic_cell_side_angstrom": 10.938, "positions_angstrom": {"O": [[6.06, 0.857, 1.503], [4.516, 5.72, 8.829], [5.489, 8.458, 8.594], [7.846, 9.698, 1.883], [0.054, 3.185, 9.987], [1.075, 5.334, 6.18], [9.633, 10.012, 6.623], [7.639, 2.487, 7.017], [6.243, 4.289, 5.495], [3.105, 7.684, 7.542], [4.877, 2.763, 7.471], [0.712, 9.862, 4.068], [1.103, 10.12, 1.347], [9.804, 3.516, 2.585], [6.392, 6.234, 6.808], [3.654, 7.199, 0.913], [1.739, 2.439, 8.156], [9.11, 9.13, 4.05], [2.506, 8.864, 10.172], [4.008, 5.424, 5.744], [1.213, 6.317, 9.048], [10.194, 1.305, 7.447], [7.325, 7.525, 4.576], [2.0, 7.78, 5.141], [2.48, 4.184, 10.011], [6.376, 5.444, 3.161], [0.613, 5.387, 1.056], [8.758, 10.319, 9.211], [7.719, 7.627, 10.282], [3.417, 10.138, 4.975], [5.23, 8.291, 5.844], [9.659, 5.648, 10.016], [3.987, 4.52, 1.363], [3.335, 1.001, 9.748], [6.249, 7.813, 2.086], [7.809, 8.396, 7.663], [7.028, 2.786, 3.072], [5.908, 9.478, 10.849], [9.144, 4.813, 7.095], [4.336, 6.758, 3.674], [7.176, 10.51, 6.096], [5.779, 10.584, 3.722], [9.955, 8.289, 1.822], [2.286, 4.791, 3.459], [7.927, 4.444, 0.857], [2.648, 3.027, 5.728], [5.836, 5.74, 0.199], [0.555, 0.457, 9.741], [1.965, 2.535, 0.886], [3.978, 9.656, 1.93], [9.05, 1.353, 4.747], [1.228, 9.534, 7.393], [9.754, 7.146, 6.078], [7.188, 4.745, 8.928], [10.806, 8.669, 9.225], [1.297, 0.613, 5.829], [1.491, 7.685, 2.231], [0.12, 6.113, 3.974], [4.472, 3.382, 3.71], [8.688, 4.889, 4.521], [6.38, 0.25, 9.084], [5.232, 1.529, 5.181], [1.279, 2.232, 3.408], [4.538, 0.043, 7.254], [8.852, 6.289, 2.303], [5.118, 2.927, 9.973], [3.764, 1.506, 2.47], [10.002, 0.758, 2.457], [10.695, 3.238, 5.346]], "Ta": [[4.893, 1.258, 8.711], [7.1, 9.205, 9.327], [5.193, 10.186, 5.628], [8.11, 8.017, 2.766], [2.534, 8.832, 1.155], [7.777, 5.693, 10.395], [5.482, 1.638, 3.219], [8.069, 4.338, 2.799], [2.71, 3.142, 2.563], [1.639, 1.985, 10.024], [10.473, 10.369, 8.477], [5.935, 9.952, 1.674], [4.332, 4.534, 10.279], [10.613, 9.976, 2.594], [8.572, 8.503, 5.975], [4.495, 3.329, 5.707], [1.03, 2.26, 6.43], [0.48, 4.977, 10.2], [4.887, 6.252, 1.904], [1.683, 8.1, 8.689], [8.547, 0.959, 6.414], [5.765, 6.199, 4.926]], "Ti": [[7.456, 4.383, 7.117], [1.815, 9.561, 5.503], [10.198, 5.271, 5.594], [2.175, 5.968, 4.926], [10.921, 6.614, 2.298], [10.411, 2.216, 3.595], [4.852, 7.119, 7.652]]}}, "structure_relaxed_by_dft": {"cubic_cell_side_angstrom": 10.875, "positions_angstrom": {"O": [[6.016, 0.892, 1.468], [4.489, 5.587, 8.71], [5.474, 8.3, 8.588], [7.838, 9.668, 1.808], [0.044, 3.137, 9.906], [1.085, 5.35, 6.207], [9.564, 9.991, 6.576], [7.598, 2.529, 6.944], [6.182, 4.265, 5.467], [3.092, 7.634, 7.444], [4.802, 2.685, 7.458], [0.662, 9.9, 3.982], [1.044, 10.063, 1.28], [9.784, 3.559, 2.604], [6.443, 6.211, 6.757], [3.579, 7.138, 0.875], [1.791, 2.376, 8.125], [9.057, 9.091, 3.984], [2.504, 8.834, 10.074], [4.004, 5.442, 5.762], [1.259, 6.248, 9.01], [10.149, 1.327, 7.404], [7.289, 7.495, 4.511], [1.932, 7.774, 5.079], [2.489, 4.09, 9.958], [6.325, 5.413, 3.122], [0.679, 5.322, 1.077], [8.732, 10.241, 9.22], [7.69, 7.578, 10.3], [3.386, 10.063, 4.879], [5.207, 8.215, 5.809], [9.622, 5.603, 10.015], [3.957, 4.473, 1.348], [3.323, 0.925, 9.778], [6.191, 7.792, 2.058], [7.763, 8.391, 7.628], [7.014, 2.75, 3.125], [5.809, 9.454, 10.76], [9.196, 4.817, 7.147], [4.299, 6.734, 3.655], [7.121, 10.448, 6.021], [5.766, 10.518, 3.681], [9.894, 8.222, 1.752], [2.296, 4.805, 3.466], [7.834, 4.365, 0.882], [2.603, 3.088, 5.715], [5.779, 5.705, 0.177], [0.538, 0.423, 9.704], [1.906, 2.51, 0.92], [3.946, 9.618, 1.914], [9.008, 1.347, 4.712], [1.213, 9.492, 7.324], [9.69, 7.143, 6.037], [7.174, 4.713, 8.867], [10.735, 8.563, 9.141], [1.311, 0.641, 5.776], [1.483, 7.66, 2.232], [0.112, 6.07, 3.97], [4.451, 3.37, 3.705], [8.575, 4.877, 4.596], [6.395, 0.225, 8.967], [5.145, 1.482, 5.172], [1.287, 2.228, 3.438], [4.472, 10.853, 7.237], [8.808, 6.224, 2.283], [5.154, 2.846, 9.943], [3.721, 1.489, 2.458], [9.91, 0.831, 2.358], [10.627, 3.264, 5.323]], "Ta": [[4.855, 1.204, 8.711], [7.073, 9.135, 9.31], [5.135, 10.128, 5.603], [8.065, 7.963, 2.695], [2.503, 8.812, 1.122], [7.749, 5.632, 10.362], [5.447, 1.621, 3.209], [8.026, 4.309, 2.825], [2.703, 3.146, 2.565], [1.628, 1.945, 9.997], [10.419, 10.29, 8.425], [5.9, 9.92, 1.654], [4.343, 4.458, 10.202], [10.464, 9.959, 2.519], [8.489, 8.486, 5.916], [4.462, 3.307, 5.712], [1.005, 2.266, 6.426], [0.513, 4.92, 10.156], [4.821, 6.218, 1.878], [1.675, 8.041, 8.61], [8.488, 0.974, 6.383], [5.749, 6.173, 4.887]], "Ti": [[7.485, 4.429, 7.045], [1.76, 9.558, 5.419], [10.167, 5.265, 5.605], [2.187, 5.97, 4.931], [0.008, 6.567, 2.289], [10.366, 2.208, 3.57], [4.813, 7.032, 7.585]]}}, "run_times": ["melt and quench on the learned potential PET-MAD-S 1.6 (with VASP's single points, to correct its pressure), 6 runs (98 to 102 atoms): 6,403 to 8,460 s each on 4 vCPUs (AMD EPYC).", "r²SCAN+rVV10 relaxation in VASP, 6 runs (98 to 102 atoms): 501 to 2,742 s each on 16 vCPUs (AMD EPYC, Intel Xeon).", "r²SCAN response to a field in VASP, 4 runs (98 to 102 atoms): 2,370 to 4,110 s each on 16 vCPUs (AMD EPYC).", "r²SCAN+rVV10 force constants in VASP, 4 runs (98 to 102 atoms): 548 to 1,219 s each on 16 vCPUs (AMD EPYC, Intel Xeon).", "r²SCAN+rVV10 elastic constants in VASP, 6 runs (98 to 102 atoms): 1,001 to 1,801 s each on 16 vCPUs (AMD EPYC, Intel Xeon).", "HSE06 levels in VASP, 4 runs (98 to 102 atoms): 309 to 574 s each on 16 vCPUs (AMD EPYC).", "r²SCAN optical spectrum in VASP, 4 runs (98 to 102 atoms): 766 to 1,005 s each on 16 vCPUs (AMD EPYC)."]}